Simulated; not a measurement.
{"formula": "Li8Pb3", "space_group": "R-3m", "property": "electric field gradients and quadrupole couplings", "method": {"name": "r²SCAN", "program": "dft", "known_error": "In our tests on 74 crystals, 83 quadrupole couplings of various elements lay typically 10% from the measured ones, and within 25% four times in five, though small ones can be far off."}, "notes": ["The gradients are for atoms at rest. Vzz is the tensor's principal value of largest size. A coupling is the size of eQVzz/h, for the isotope's tabulated quadrupole moment Q (Stone, IAEA, INDC(NDS)-0833, 2021). A site's number counts its element's sites in the structure's order.", "Spin–orbit coupling is left out, which can move the gradients at and beside Pb. In our tests it moved some heavy elements' by next to nothing, and Bi's in Bi₂Se₃ by over half.", "We haven't compared a gradient at Pb1 and Pb2 with measurement, so the known error doesn't cover it."], "caution": "Some of these results are doubtful; see the notes after them.", "structure": {"cell": {"a": 4.742, "c": 32.027}, "sites": [["Li", "6c", 0, 0, 0.0883], ["Li", "6c", 0, 0, 0.1787], ["Li", "6c", 0, 0, 0.273], ["Li", "6c", 0, 0, 0.362], ["Pb", "3a", 0, 0, 0], ["Pb", "6c", 0, 0, 0.4528]], "relaxed_in": "r²SCAN", "starting_structure": "a measured one from the Crystallography Open Database"}, "values": {"sites": {"Li1": {"Vzz_1e21_V_per_m2": -0.07, "asymmetry": 0.0, "Vzz_axis": "along c (along its bonds to Li and Pb)", "isotope": "7Li", "quadrupole_coupling_size_MHz": 0.064, "highest_NQR_line_MHz": 0.032}, "Li2": {"Vzz_1e21_V_per_m2": 0.0}, "Li3": {"Vzz_1e21_V_per_m2": -0.02}, "Li4": {"Vzz_1e21_V_per_m2": 0.07, "asymmetry": 0.0, "Vzz_axis": "along c (along its bonds to Li and Pb)", "isotope": "7Li", "quadrupole_coupling_size_MHz": 0.068, "highest_NQR_line_MHz": 0.034}, "Pb1": {"Vzz_1e21_V_per_m2": -18.8, "asymmetry": 0.0}, "Pb2": {"Vzz_1e21_V_per_m2": 19.0, "asymmetry": 0.0}}}, "ground_state": {"method": "r²SCAN", "program": "dft", "energy_above_hull_meV_per_atom": 0, "magnetic_order": "none"}, "notes_on_the_results": {"notes": ["At Li2, Vzz is under 0.005 in size, and is counted as zero.", "At Pb1 and Pb2, a coarser mesh of k-points may change the gradient by up to a quarter, or by 0.04 × 10²¹ V/m² where it is small.", "At Li3 the asymmetry comes out as 0.00, with Vzz along c (towards a neighbouring Li), and 7Li's coupling and highest NQR line as 0.018 and 0.009 MHz. Only Vzz is given as a value, and it shows only that the gradient is near zero, since in a metal so small a one may be mostly the k-mesh's noise."]}, "run_times": {"this_property": ["r²SCAN single point with electric field gradients (11 atoms, 968 k-points): 7 s on 16 vCPUs (AMD EPYC).", "r²SCAN single point with electric field gradients (11 atoms, 512 k-points): 14 s on 4 vCPUs (Intel Xeon).", "Together these used 2.8 vCPU-minutes."]}}